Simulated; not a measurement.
{"formula": "TiS2", "space_group": "P-3m1", "property": "relaxed structure and ground state", "method": {"name": "r²SCAN", "program": "dft", "in_general": "The crystal is relaxed with density functional theory in a plane-wave PAW code, using r²SCAN, a meta-GGA functional, with spin. DFT starts from a learned potential's guess (PET-MAD or PET-OMat) where that lies near the starting structure, and from the starting structure too where the guess goes far. A few collinear magnetic orders are tried wherever a moment survives, and the relaxation keeps the starting symmetry unless such an order lowers it. All this is at 0 K, for perfectly ordered crystals, without zero-point energy, spin–orbit coupling, a Hubbard U or long-range dispersion forces."}, "values": {"volume_Å3_per_atom": 20.2, "density_g_per_cm3": 3.07, "formation_energy_eV_per_atom": -1.497, "cohesive_energy_eV_per_atom": 5.03, "band_gap_eV": 0.22, "least_direct_gap_eV": 0.64, "magnetic_order": "none"}, "structure": {"cell": {"a": 3.426, "c": 5.964}, "sites": [["Ti", "1a", 0, 0, 0], ["S", "2d", "1/3", "2/3", 0.235]], "relaxed_in": "r²SCAN", "starting_structure": "a measured one from the Crystallography Open Database", "before_relaxation": {"space_group": "P-3m1", "cell": {"a": 3.412, "c": 5.695}, "sites": [["Ti", "1a", 0, 0, 0], ["S", "2d", "1/3", "2/3", 0.25]]}}, "measured": ["Measured at an unlisted temperature: a = 3.412 Å and c = 5.695 Å (Ehrlich, Zeitschrift für anorganische und allgemeine Chemie 260, 1, 1949; COD 1537865). The relaxed volume is 5.6% larger. In the measured cell, the relaxed fractional coordinates put every atom within 0.09 Å of its measured place."], "notes_on_the_results": {"notes": ["Relaxed TiS₂: space group P-3m1, 3 atoms in the primitive cell, 20.20 Å³ per atom, 3.07 g/cm³", "Neighbours: Ti has 6 S at 2.42 Å [TiS₆ octahedron]. S has 3 Ti at 2.42 Å. The shortest Ti–Ti distance is 3.43 Å.", "The strongest bonds, judged by their lengths, form layers, and the shortest contact between those is S–S at 3.73 Å.", "Formation energy: −1.497 eV per atom, from ω-Ti (space group P6/mmm, lower in r²SCAN than its usual form) and orthorhombic S₈ (space group Fddd).", "Cohesive energy: 5.03 eV per atom, from free atoms. The elements' own are Ti 4.68, S 2.95. The calculated values leave out spin–orbit coupling, which lowers the cohesive energy of this crystal by 0.03 eV per atom, to 5.00. That estimate has only the changes in the elements' own cohesive energies.", "Magnetism: no moments. No lower state came from starting with parallel or opposed spins.", "Band gap (r²SCAN): 0.22 eV, indirect, from Γ to L. The least direct gap is 0.64 eV, at Γ."]}, "run_times": {"this_calculation": ["r²SCAN single point, 6 runs: from 3 s (3 atoms, 196 k-points, spin-polarised) to 5 s (6 atoms, 144 k-points, spin-polarised, light settings) on 4 vCPUs (AMD EPYC), summing to 21 s.", "r²SCAN relaxation, 2 runs (3 atoms): 5 s (375 k-points, 7 steps) and 5 s (847 k-points, 3 steps) on 4 vCPUs (AMD EPYC).", "r²SCAN single point with band energies, 2 runs (3 atoms, 450 k-points): 3 s (bands at 33 k-points) and 4 s (bands at 239 k-points) on 4 vCPUs (AMD EPYC).", "Together these used 2.5 vCPU-minutes."]}}